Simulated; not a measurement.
{"formula": "Rb2K3US6", "space_group": "C2/m", "property": "magnetic ground state among collinear orders", "method": {"name": "r²SCAN+rVV10", "program": "dft", "known_error": "On compounds of Ce, Yb and the actinides in our tests, it told rightly whether a magnet has a net moment or is an antiferromagnet in 29 of 41, and gave moments to 30 of 43 that have no magnetic order. Its competing phases and elements may have used any of our builds. Put on one zero, their energies agreed within 0.13 meV per atom in nine of ten, but about one magnetic run in fifty ended in another state."}, "notes": ["The moments are spins alone, and a site's is that within a sphere whose radius is about 0.4 of its atom's shortest bond.", "A label such as S1 counts that element's sites, in the structure's order.", "The values with spin–orbit coupling rest on a further run, with no atom moved and the spins started along c. All the others leave it out.", "r²SCAN+rVV10 can give a metal moments that are too large, or that the real one lacks, and can choose the wrong order."], "caution": "Some of these results are doubtful; see the notes after them.", "values": {"magnetic_order": "ferromagnetic", "kind_of_order_is_decided_in_this_method": true, "net_moment_μB_per_formula_unit": 1.0, "magnetisation_T": 0.032, "site_moments_μB": {"U": -0.2, "S1": 0.19, "S2": 0.12}, "spin_polarisation_at_fermi_level_percent": -99, "whole_band_gap_of_the_insulating_spin_eV": 1.5, "with_spin_orbit": {"sizes_of_spin_moments_μB": {"U": 0.17, "S": 0.14}, "net_spin_moment_μB_per_formula_unit": 1.0}, "without_it_on_the_same_k_points": {"sizes_of_spin_moments_μB": {"U": 0.2, "S": 0.15}, "net_spin_moment_μB_per_formula_unit": 1.0}, "list_of_orders": [{"order": "parallel spins", "energy_meV_per_magnetic_atom": 0}, {"order": "spins opposed in none of the U–U pairs at 7.36 Å and half at 7.80 Å", "energy_meV_per_magnetic_atom": 4.8}, {"order": "spins opposed in none of the U–U pairs at 7.36 Å and all at 7.80 Å", "energy_meV_per_magnetic_atom": 6.0}, {"order": "spins opposed in all of the U–U pairs at 7.36 Å and none at 7.80 Å", "energy_meV_per_magnetic_atom": 9.1}]}, "structure": {"cell": {"a": 7.916, "b": 13.445, "c": 7.36, "beta": 111.62}, "sites": [["Rb", "4g", 0, 0.1642, 0], ["K", "2c", 0, 0, 0.5], ["K", "4h", 0, 0.3191, 0.5], ["U", "2b", 0, 0.5, 0], ["S", "4i", 0.3148, 0, 0.2194], ["S", "8j", 0.2071, 0.3645, 0.2177]], "relaxed_in": "r²SCAN+rVV10", "starting_structure": "a calculated one from the Alexandria database"}, "ground_state": {"method": "r²SCAN+rVV10", "program": "dft", "energy_above_hull_meV_per_atom": 87}, "notes_on_the_results": {"notes": ["By their coarse meshes of k-points, the list's energies can be several meV off.", "The polarisation is averaged over about 0.1 eV, and is negative since it favours the minority spin.", "This is the lowest state found from eight collinear starts. The list's distances and energies, per U, are from rougher runs with fewer k-points, on the structure relaxed from parallel spins. With the full k-points, and relaxed only where that promised a gain, the best other state lies 4.8 meV per U higher. The list leaves out further states, from +10.7 up.", "The ground state's Fermi level lies about 0.2 eV below a gap of about 1.1 eV, with 1 hole between them for every 12 atoms. It is a half-metal, with its gap in the majority spin."]}}